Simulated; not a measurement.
{"formula": "SmOF", "space_group": "R-3m", "property": "orbital make-up of the electronic states", "method": {"name": "r²SCAN, with Löwdin's projections of the states", "program": "our DFT code", "known_error": "In our tests on 61 crystals, our DFT code and VASP agreed within 0.05 eV on a centre and 1 point on a share nine times in ten, but another choice of orbitals often changes a share by 10 to 60% of itself, and typically moves a centre by 0.1 eV, or by 0.3 for an early metal's d and 0.7 for a metal's p."}, "notes": ["Our DFT code projects the states on free atoms' orbitals, made orthogonal by Löwdin's method, and our own script averages over energy, so counts and shares are approximate.", "A shell's centre is the mean energy of the middle 80% of its filled states, over all its element's atoms, and its marks are the means around their 10% and 90% points. Its count includes its share of the bonds, so a formally empty shell has one too.", "What a shell has below the lowest energy that is counted, as in the 2s bands of N, O and F, is left out, so its count can be short.", "Energies are from the valence-band top, and states are counted down to −12 eV. A shell may have gaps between its marks, so its centre is a mean and needn't be a level. Weight in a distant band can pull a mark far out, and the centre too.", "The shares of the highest filled and the lowest empty state are means over any states that are degenerate with them. Those within 0.3 eV can differ, since a flatter band nearby can outweigh that state.", "The rest of the states lies in shells that aren't named, such as most elements' outer s, or in no orbital, as between the atoms. Most metals' empty p shells aren't projected on, so their neighbours' counts and shares take in part of that weight.", "The d shell of Sm is wide enough to take in part of the neighbours' states, so its weight in the filled states can be too high.", "The remaining notes are on the crystal's structure and ground state.", "Sm is calculated as trivalent, with its 4f electrons held in the core, so their moment and levels are left out. Its PAW file is pslibrary's, regenerated with an added f projector that was set by agreement with VASP.", "Sm's empty 4f level may really lie below the conduction band, and narrow the gap.", "The gap in r²SCAN is usually too narrow, unless a real 4f level lies inside it."], "values": {"filled_shells": {"Sm 5d": {"electrons_per_atom": 1.1, "centre_eV": -2.41, "lower_mark_eV": -4.6, "upper_mark_eV": -0.7}, "O 2p": {"electrons_per_atom": 4.9, "centre_eV": -1.1, "lower_mark_eV": -2.1, "upper_mark_eV": -0.3}, "F 2p": {"electrons_per_atom": 5.6, "centre_eV": -3.89, "lower_mark_eV": -4.6, "upper_mark_eV": -2.6}}, "shares_within_0.3_eV_of_the_valence_band_top_percent": {"O 2p": 91, "Sm 5d": 4, "F 2p": 1, "the rest": 4}, "shares_within_0.3_eV_of_the_conduction_band_bottom_percent": {"Sm 5d": 82, "O 2p": 12, "F 2p": 2, "the rest": 3}, "shares_of_the_highest_filled_state_percent": {"O 2p": 93, "Sm 5d": 3, "the rest": 4}, "shares_of_the_lowest_empty_state_percent": {"Sm 5d": 84, "O 2p": 11, "F 2p": 2, "the rest": 3}}, "structure": {"cell": {"a": 3.898, "c": 19.401}, "sites": [["Sm", "6c", 0, 0, 0.2419], ["O", "6c", 0, 0, 0.1215], ["F", "6c", 0, 0, 0.3697]], "relaxed_in": "r²SCAN", "starting_structure": "a calculated one from the Materials Project"}, "ground_state": {"method": "r²SCAN", "program": "our DFT code", "energy_above_hull_meV_per_atom": 0, "magnetic_order_without_4f_moments": "none"}, "run_times": {"this_property": ["Our DFT code, r²SCAN single point with density of states (6 atoms, 8×8×8 k-mesh, 17×17×17 k-mesh for the density of states): 10 s on 16 vCPUs (AMD EPYC)."]}}